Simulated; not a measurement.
{"formula": "Ba2SnP2", "space_group": "P2_1/c", "property": "spin–orbit splittings at the band edges", "method": {"name": "r²SCAN with spin–orbit coupling", "program": "dft", "known_error": "In our tests on 11 semiconductors with no atom heavier than tellurium, r²SCAN's split-off energies were typically 5% under the measured ones (in Carrier and Wei, arXiv:cond-mat/0403409), while its gaps are usually too narrow, and its spin splittings have had only one test against measurement (Sakano et al., arXiv:1205.3005)."}, "notes": ["The bands, and so the gap, were made self-consistent with spin–orbit coupling, with no atom moved.", "The crystal has an inversion, which with time reversal keeps every level twofold, so no band's spins are split.", "Coordinates of k are in the reciprocal axes of the conventional cell."], "caution": "The crystal's structure or ground state is in some doubt; see the notes after the results.", "values": {"r²SCAN_gap_without_the_coupling_eV": 0.57, "r²SCAN_gap_with_the_coupling_eV": 0.56, "valence_top_at": "near k = (0.38, 0, −0.21)", "conduction_bottom_at": "near k = (0.29, 0, −0.31)", "valence_spin_splitting_meV": 0, "valence_spin_splitting_coefficient_α_eV_Å": 0, "conduction_spin_splitting_meV": 0, "conduction_spin_splitting_coefficient_α_eV_Å": 0}, "structure": {"cell": {"a": 8.768, "b": 9.68, "c": 7.669, "beta": 104.73}, "sites": [["Ba", "4e", 0.0135, 0.1362, 0.2614], ["Ba", "4e", 0.4527, 0.6596, 0.0835], ["Sn", "4e", 0.3448, 0.051, 0.9869], ["P", "4e", 0.2184, 0.6136, 0.6569], ["P", "4e", 0.2434, 0.1098, 0.6611]], "relaxed_in": "r²SCAN+rVV10", "starting_structure": "a guess, made by putting other elements into another crystal's structure, and relaxing or resizing it with learned potentials"}, "ground_state": {"method": "r²SCAN+rVV10", "program": "dft", "energy_above_hull_meV_per_atom": 26, "magnetic_order": "none"}, "notes_on_the_results": {"notes": ["Without the coupling, neither edge is a threefold level that lies clear of the other bands, so no split-off energy is given.", "The remaining notes are on the crystal's structure and ground state.", "At its size, the gap in r²SCAN+rVV10 is typically 20 to 40% too narrow, by our tests, and can be under half the real one."]}, "run_times": {"this_property": ["r²SCAN single point (20 atoms, 16 k-points): 14 s on 4 vCPUs (AMD EPYC).", "r²SCAN single point (20 atoms, 72 k-points): 19 s on 16 vCPUs (AMD EPYC).", "r²SCAN single point with band energies, 3 runs (20 atoms, 36 k-points): from 15 s (bands at 22 k-points) to 33 s (bands at 100 k-points) on 16 vCPUs (AMD EPYC), summing to 67 s.", "r²SCAN+SOC single point with band energies (20 atoms, 24 k-points, with a search for the band edges over many further k-points): 35 s on 16 vCPUs (AMD EPYC).", "Together these used 33 vCPU-minutes."]}}